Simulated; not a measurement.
{"formula": "K3FeO3", "space_group": "C2/m", "property": "band gap and magnetic moments under pressure", "method": {"name": "r²SCAN+U (U = 2.5 eV on Fe), from cells of slightly less and more volume with the shape and atoms relaxed, at 0 K", "program": "dft", "known_error": "In our tests of r²SCAN on nine mostly stiff crystals without moments, the gap's dE/d ln V was on average 1.0 eV from the measured one and its dE/dP 7 meV per GPa, though a soft crystal's error per GPa can be many times that, and those tests say nothing of a magnet's slopes."}, "notes": ["The remaining notes are on the crystal's structure and ground state.", "A real form can lie above another if it is made at high pressure or temperature. DFT can also misrank two forms, as r²SCAN puts rutile above anatase, and hcp Co above bcc.", "In our tests on oxides, the gap in r²SCAN with a U missed measured ones by 0.5 eV on average, and was about as often too wide as too narrow.", "r²SCAN+U can choose the wrong magnetic order, or give one to a crystal that really has none."], "structure": {"cell": {"a": 7.137, "b": 11.074, "c": 6.473, "beta": 102.05}, "sites": [["K", "4g", 0, 0.1885, 0], ["K", "4h", 0, 0.2606, 0.5], ["K", "4i", 0.3736, 0, 0.1457], ["Fe", "4i", 0.1702, 0, 0.6436], ["O", "4i", 0.0978, 0, 0.3353], ["O", "8j", 0.2057, 0.3624, 0.2344]], "relaxed_in": "r²SCAN+U (U = 2.5 eV on Fe)", "starting_structure": "a measured one from the Crystallography Open Database"}, "values": {"gap_slope_with_pressure_meV_per_GPa": 33.5, "gap_slope_with_log_volume_eV": -1.41, "least_direct_gap_slope_with_log_volume_eV": -1.41, "log_moment_slope_with_log_volume": 0.04, "hydrostatic_bulk_modulus_GPa": 42.2}, "ground_state": {"method": "r²SCAN+U", "program": "dft", "energy_above_hull_meV_per_atom": 10, "band_gap_eV": 2.69, "magnetic_order": "antiferromagnetic"}, "notes_on_the_results": {"notes": ["With 2% less and more volume (steps of 0.02 in ln V), and the shape and atoms relaxed, in the same magnetic order, the pressure changes by +0.88 and −0.80 GPa, which is a bulk modulus of 42.2 GPa. Each 1% of volume changes a by 0.18%, b by 0.47% and c by 0.34%, and the angles too.", "The r²SCAN+U gap changes by +26 meV when squeezed and by −31 meV when stretched, so dE/d ln V is −1.41 eV and dE/dP is 33.5 meV per GPa.", "The gap stays direct, so the least direct gap has nearly the same slope.", "The integral of the spin density's size, which is 0.68 μB per atom, changes by −0.08% when squeezed and by +0.08% when stretched, so d ln m/d ln V is 0.04.", "The remaining notes are on the crystal's structure and ground state.", "The crystal lies 10 meV per atom above another structure of this formula, one built by analogy in space group Cmc2_1."]}, "run_times": {"this_property": ["r²SCAN+U relaxation in a fixed cell, 9 runs (14 atoms, 160 k-points, spin-polarised): from 29 s (1 step) to 67 s (4 steps) on 16 vCPUs, summing to 7.7 min.", "r²SCAN+U single point with band energies, 3 runs (14 atoms, 160 k-points, spin-polarised): from 32 s to 34 s (both of those: bands at 44 k-points) on 16 vCPUs (AMD EPYC), summing to 1.7 min.", "Together these used 2.5 vCPU-hours."]}}